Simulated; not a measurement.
{"formula": "La5YIn4", "space_group": "P4/mmm", "property": "Bader charges", "method": {"name": "r²SCAN, with Bader's analysis of the density", "program": "our DFT code", "known_error": "In our tests on over 100 crystals, our DFT code's and VASP's mean charges of an element differed by 0.01 e in the median, and by about 0.3 e at most, in perchlorates, where our DFT code's match a calculation with all the electrons."}, "notes": ["Sites are numbered by element in the order of the structure's list, and are given only where an element's atoms differ by 0.05 e or more.", "A Bader charge is not an oxidation state: in a salt it's usually smaller, and in an alloy it also counts how the atoms share the space.", "Our own script averages the atoms' charges, and gives any maximum of the density on a bond between two like atoms of a non-metal or metalloid to those atoms."], "caution": "Some of these results are doubtful; see the notes after them.", "structure": {"cell": {"a": 3.964, "c": 20.576}, "sites": [["La", "1a", 0, 0, 0], ["La", "2g", 0, 0, 0.1929], ["La", "2g", 0, 0, 0.3828], ["Y", "1d", 0.5, 0.5, 0.5], ["In", "2h", 0.5, 0.5, 0.096], ["In", "2h", 0.5, 0.5, 0.2902]], "relaxed_in": "r²SCAN", "starting_structure": "a calculated one from the Alexandria database"}, "values": {"mean_charges_e": null}, "ground_state": {"method": "r²SCAN", "program": "our DFT code", "energy_above_hull_meV_per_atom": 81, "magnetic_order": "antiferromagnetic"}, "notes_on_the_results": {"notes": ["A run for this analysis departs from the ground state's: a moment differs by 0.34 μB. So one of the two isn't converged, or they are in different states. For that reason its figures, which follow, don't count as the crystal's values.", "Bader charges, in e, as each element's mean: La +1.02, Y −0.12 and In −1.24.", "Where an element's atoms differ, their charges by site are: La1 +1.19, La2 +1.18, La3 +0.76, In1 −1.19 and In2 −1.29.", "The atoms' regions have mean volumes, in Å³, of: La 28.3, Y 37.1 and In 36.2.", "The remaining notes are on the crystal's structure and ground state.", "DFT often gives a metal weak moments that the real one lacks, so this one's may not be real."]}, "run_times": {"this_property": ["Our DFT code, r²SCAN single point with Bader charges, 2 runs (10 atoms, 324 k-points, spin-polarised): 85 to 94 s each on 16 vCPUs (AMD EPYC)."]}}